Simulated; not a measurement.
{"formula": "LaMgNiZn2", "space_group": "Imm2", "property": "relaxed structure and formation energy", "method": {"name": "r²SCAN", "program": "dft", "known_error": "On alloys and other crystals with few anions or none in our tests, it missed measured formation enthalpies by 0.05 eV per atom and volumes by 1.5% on average. Its competing phases and elements may have used any of our builds. Put on one zero, their energies agreed within 0.13 meV per atom in nine of ten, but about one magnetic run in fifty ended in another state."}, "notes": ["A learned potential took the relaxation's first steps, and DFT finished it. No distortion of lower symmetry was looked for, except any that an order of spins or orbitals brings, so the crystal may be unstable against one.", "The hull is built from a list of measured and predicted phases of these elements, in the same method. Most of those were relaxed by a learned potential and then loosely by DFT, which in a few left the potential's cell as it was.", "In our tests the cohesive energies of 22 transition metals missed by 0.4 eV per atom on average, and a compound carries its elements' errors in proportion.", "The states at the Fermi level are averaged over about 0.1 eV.", "A label such as Zn1 counts that element's sites, in the structure's order.", "Our list of phases has no other structure of this formula, so none was compared."], "structure": {"cell": {"a": 3.937, "b": 4.087, "c": 12.079}, "sites": [["La", "2a", 0, 0, 0], ["Mg", "2b", 0, 0.5, 0.2343], ["Ni", "2a", 0, 0, 0.5879], ["Zn", "2a", 0, 0, 0.382], ["Zn", "2b", 0, 0.5, 0.7277]], "relaxed_in": "r²SCAN", "before_relaxation": {"source": "a calculated one from the Alexandria database", "space_group": "Imm2", "cell": {"a": 3.851, "b": 4.21, "c": 12.262}, "sites": [["La", "2a", 0, 0, 0], ["Mg", "2b", 0, 0.5, 0.2339], ["Ni", "2a", 0, 0, 0.5837], ["Zn", "2a", 0, 0, 0.3792], ["Zn", "2b", 0, 0.5, 0.7219]]}}, "values": {"formation_energy_eV_per_atom": -0.267, "energy_above_hull_meV_per_atom": 67, "cohesive_energy_eV_per_atom": 2.91, "band_gap_eV": 0.0, "states_at_fermi_level_per_eV_per_atom": 0.62, "unenhanced_sommerfeld_coefficient_mJ_per_K2_per_mol_of_atoms": 1.47, "density_g_per_cm3": 6.02, "volume_Å3_per_atom": 19.44, "magnetic_order": "none", "dimensions_of_bonding": 3, "is_polar": true, "nearest_neighbours_Å": {"Ni–Zn": 2.49, "Mg–Ni": 2.65, "La–Ni": 3.03}, "neighbours": {"La": "4 Ni at 3.03 Å, 6 Zn (4 at 3.18 and 2 at 3.38 Å), 4 Mg (2 at 3.49 and 2 at 3.77 Å) and 2 La at 3.94 Å [2 more Zn at 3.87 Å]", "Mg": "2 Ni at 2.65 Å, 6 Zn (2 at 2.71 and 4 at 2.84 Å) and 2 La at 3.49 Å", "Ni": "3 Zn (1 at 2.49 and 2 at 2.65 Å), 2 Mg at 2.65 Å and 4 La at 3.03 Å", "Zn1": "1 Ni at 2.49 Å, 2 Zn at 2.71 Å, 2 Mg at 2.71 Å and 4 La at 3.18 Å", "Zn2": "2 Ni at 2.65 Å, 2 Zn at 2.71 Å, 4 Mg at 2.84 Å and 2 La at 3.38 Å"}, "shortest_distances_of_other_pairs_Å": {"Mg–Mg": 3.94, "Ni–Ni": 3.94}, "lowest_mixture_of_other_formulas": [{"formula": "LaNiZn2", "space_group": "Cmcm", "share_of_atoms": 0.661, "formation_energy_eV_per_atom": -0.406, "structure_is_by_analogy": true}, {"formula": "La2Mg17", "space_group": "P6_3/mmc", "share_of_atoms": 0.165, "formation_energy_eV_per_atom": -0.093, "structure_is_from": "the Materials Project"}, {"formula": "MgNiZn", "space_group": "Imma", "share_of_atoms": 0.104, "formation_energy_eV_per_atom": -0.257, "structure_is_by_analogy": true}, {"formula": "LaMgZn2", "space_group": "Fm-3m", "share_of_atoms": 0.07, "formation_energy_eV_per_atom": -0.341, "structure_is_from": "the Materials Project"}], "energy_above_that_mixture_meV_per_atom": 67}, "notes_on_the_results": {"notes": ["The formation energy is relative to double hcp La, hcp Mg, ferromagnetic fcc Ni and hcp Zn.", "No lower state came from starting with parallel or opposed spins."]}, "run_times": {"relaxation_and_ground_state": ["The learned potential PET-OMat, first guess at the structure, which DFT may not use (5 atoms): 11 s on 4 vCPUs (AMD EPYC).", "r²SCAN single point, 10 runs: from 8 s (5 atoms, 480 k-points, light settings) to 25 s (10 atoms, 196 k-points, spin-polarised, light settings) on 4 vCPUs (AMD EPYC), summing to 2.2 min.", "r²SCAN single point, 3 runs (10 atoms, spin-polarised, light settings): from 13 s to 15 s (both of those: 240 k-points) on 16 vCPUs (AMD EPYC), summing to 43 s.", "r²SCAN relaxation (5 atoms, 392 k-points, 6 steps): 22 s on 4 vCPUs (AMD EPYC).", "r²SCAN relaxation (5 atoms, 972 k-points, 6 steps): 19 s on 16 vCPUs (AMD EPYC).", "r²SCAN single point with band energies (5 atoms, 480 k-points, bands at 363 k-points): 23 s on 4 vCPUs (AMD EPYC).", "Together these used 29 vCPU-minutes."]}}